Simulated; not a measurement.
{"formula": "Y2MnAuC", "space_group": "P4/mmm", "property": "optical response and colour of a metal", "method": {"name": "r²SCAN", "program": "dft", "known_error": "In our tests on 21 metals, its reflectance near 633 nm missed the measured one by 4 percentage points in the median, but by 19 to 28 in copper, TiN and AuAl₂, and in an earlier test by 38 in VN."}, "notes": ["The spectrum is that of independent particles, without local fields or spin–orbit coupling. The free electrons' damping isn't calculated, but taken as 0.1 eV. The transitions between bands are smeared by 0.1 eV, and their lifetimes, which would smooth peaks and dips, are left out.", "A reflectance is a flat surface's at normal incidence, and the colour is that of its mirror reflection in daylight. They and ε are means over polarisations. The film is free-standing and has that mean ε, and the sunlight is AM1.5G. The sphere is far smaller than the wavelength, and a value for a range is a mean over photon energy. The dip is the lowest clear local minimum from 390 to 750 nm, and its place is only rough.", "r²SCAN puts the filled d bands of Au too high, so any transitions from them begin too low, in a true metal by some tenths of an eV. These are the figures of the magnetic order that is given, and can change much with that order. The plasma energy and colour can be far off if the moments are false.", "The lowest plasmon is taken as the first energy at which ε₁ rises through zero with an ε₂ under 2, or under 5 if that zero is sharp. The strongest peak of energy loss can lie far higher. Over 8 eV ε₁ often grazes zero, so the plasmon can be many eV wide, and another zero could have counted. Its energy hasn't been tested against measurement.", "The remaining notes are on the crystal's structure and ground state.", "r²SCAN can give a metal moments that are too large, or that the real one lacks, and can choose the wrong order."], "structure": {"cell": {"a": 4.942, "c": 3.911}, "sites": [["Y", "2e", 0, 0.5, 0.5], ["Mn", "1a", 0, 0, 0], ["Au", "1c", 0.5, 0.5, 0], ["C", "1b", 0, 0, 0.5]], "relaxed_in": "r²SCAN", "starting_structure": "a calculated one from the Alexandria database"}, "values": {"unscreened_plasma_energy_of_free_electrons_eV": 3.13, "least_unscreened_plasma_energy_over_polarisations_eV": 3.02, "polarisation_of_plasmon_and_onset": "none, as they are those of the mean ε", "lowest_plasmon_eV": 13.48, "interband_onset_eV": null, "reflectance_percent": {"450 nm": 43, "550 nm": 47, "633 nm": 42, "650 nm": 41}, "permittivity_at_633_nm": {"ε1": 4.2, "ε2": 13}, "dip_in_reflectance": {"wavelength_nm": 400, "reflectance_percent": 38}, "interband_ε2": {"0.5 eV": 45, "0.75 eV": 27, "1 eV": 22, "1.25 eV": 17, "1.5 eV": 15, "2 eV": 13, "3 eV": 8.9, "5 eV": 6.2}, "colour_CIELAB": {"L*": 73, "a*": -6, "b*": 3, "C*": 6}, "sunlight_absorbed_by_an_opaque_piece_percent": 50, "daylight_through_a_10_nm_film_percent": 31, "width_of_hyperbolic_range_eV": 0.0, "absorption_of_a_small_sphere_in_water_um2_per_um3": {"400 to 700 nm": 20, "700 to 1350 nm": 8.4}, "mean_interband_ε2_from_800_to_2500_nm": 23}, "ground_state": {"method": "r²SCAN", "program": "dft", "energy_above_hull_meV_per_atom": 0, "magnetic_order": "antiferromagnetic"}, "notes_on_the_results": {"notes": ["The free electrons' plasma energy is 3.13 eV (3.0 across c and 3.3 along c). The mean ε₁ first rises through zero at 1.31 eV, but with an ε₂ of 17 that is too damped to count as a plasmon. The lowest zero that is sharp, or has little loss, is the plasmon at 13.48 eV.", "The mean ε₂ of the transitions between bands is already over 1 at 0.3 eV, the lowest energy that is looked at, so no onset is given. A clear window, in which it stays under 1 just above the plasmon, is looked for only where the plasmon lies under 5 eV.", "The absorption of a small sphere of it in water has no strong, clear peak between 0.5 and 5 eV, but rises to 65 μm² per μm³ by 5 eV. The sphere's plasmon needs ε₁ near −3.5 and a small ε₂.", "From 3.25 eV to 3.92 eV, ε₁ is negative for one polarisation and positive for another, and that is the widest of several such stretches. But to count as hyperbolic it has to be larger in size than ε₂ in both, and no such range is 0.05 eV wide. Within that stretch it comes nearest at 3.72 eV, where ε is 1.3 + 6.9i across c and −1.3 + 6.6i along c."]}, "run_times": {"this_property": ["r²SCAN single point with independent-particle optics (10 atoms, 490 k-points, 245-point k-mesh for the optics, 147 bands, k·p interpolation between the k-points, spin-polarised): 48 s on 16 vCPUs (AMD EPYC)."]}}